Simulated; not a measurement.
{"formula": "CuGePS", "space_group": "R3m", "property": "Seebeck coefficient against doping and temperature", "of": {"carriers": "electrons"}, "method": {"name": "Boltzmann equation at a constant relaxation time, on HSE06's bands with spin–orbit coupling, as our own script fitted them to its levels and r²SCAN's", "program": "The DFT code and BoltzTraP2 26.3.1", "known_error": "In our tests on five undoped semimetals at 300 K, it had the wrong sign in two, and missed the measured coefficients by 8 to 79 μV/K, while it gave another, Fe₂VAl, a false gap of about 1 eV. In later tests with the DFT code on ScAs and WSi₂, whose bands overlap by over 1 eV, it had the right signs, and missed their small coefficients by up to 7 μV/K. In our tests on 16 doped crystals with gaps under 1 eV in r²SCAN, it missed 66 measured coefficients by 20 μV/K in the median, and nine in ten by under 70."}, "notes": ["BoltzTraP2 interpolated the bands from 450 k-points that symmetry leaves distinct, and misses further points near the edges by about 1 meV.", "The undoped values hang on the gap, and the coefficient above all on the assumption that electrons and holes have the same relaxation time. At 300 K they hold only for a perfect crystal, since a real one's defects can outnumber so few carriers. At 300 K the coefficient can be tens of μV/K off, since the sums count no state over 18 kT from the Fermi level.", "Each mass is that of one parabolic band with as many electrons and the same conductivity or Seebeck coefficient. Those are of the electrons alone, and count the undoped crystal's own among them.", "The values without an axis are for grains of all orientations side by side.", "While one sign of carrier conducts, the coefficient depends on how the relaxation time changes with energy, and not on its length. The second set of values has scattering in proportion to the density of states, which in doped crystals missed measurements by more, nearly always falling short, and sometimes had the wrong sign.", "Doping only moves the Fermi level in the static crystal's bands, which is crude at 10²¹ per cm³. Phonon drag and polarons are left out, and whether the crystal can be so doped or so heated isn't calculated.", "The remaining notes are on the crystal's structure and ground state.", "r²SCAN puts Cu's and Ag's filled d levels too high, so such a compound's gap is typically 0.6 to 1.1 eV too narrow, and can close."], "caution": "Some of these results are doubtful; see the notes after them.", "values": {"net_doping_per_cm3": [1e+18, 1e+19, 1e+20, 1e+21], "seebeck_coefficient_microvolt_per_K": {"300 K": [-467, -274, -110, -34], "600 K": [-549, -369, -185, -69], "900 K": [-264, -402, -241, -101]}, "seebeck_coefficient_with_scattering_by_density_of_states_microvolt_per_K": {"300 K": [-409, -219, -71, -8], "600 K": [-494, -308, -130, -22], "900 K": [-291, -343, -174, -40]}, "seebeck_coefficient_by_axis_microvolt_per_K": {"a": {"300 K": [-469, -276, -112, -36], "600 K": [-552, -373, -189, -73], "900 K": [-261, -407, -246, -106]}, "c": {"300 K": [-460, -266, -102, -21], "600 K": [-538, -354, -169, -43], "900 K": [-276, -381, -214, -65]}}, "conductivity_over_relaxation_time_1e18_per_ohm_m_s": {"300 K": [0.1, 1.0, 10, 83], "600 K": [0.1, 0.99, 9.7, 82], "900 K": [0.34, 1.0, 9.3, 81]}, "conductivity_over_relaxation_time_by_axis_1e18_per_ohm_m_s": {"a": {"300 K": [0.12, 1.2, 12, 110], "600 K": [0.12, 1.2, 12, 110], "900 K": [0.42, 1.2, 11, 110]}, "c": {"300 K": [0.068, 0.67, 6.1, 35], "600 K": [0.061, 0.59, 5.5, 33], "900 K": [0.18, 0.55, 4.9, 31]}}, "undoped_seebeck_coefficient_microvolt_per_K": {"300 K": -361, "600 K": -219, "900 K": -177}, "undoped_seebeck_coefficient_with_scattering_by_density_of_states_microvolt_per_K": {"300 K": -560, "600 K": -319, "900 K": -233}, "undoped_seebeck_coefficient_by_axis_microvolt_per_K": {"a": {"300 K": -314, "600 K": -202, "900 K": -173}, "c": {"300 K": -558, "600 K": -295, "900 K": -200}}, "undoped_conductivity_over_relaxation_time_1e18_per_ohm_m_s": {"300 K": 1.5e-05, "600 K": 0.022, "900 K": 0.31}, "undoped_conductivity_over_relaxation_time_by_axis_1e18_per_ohm_m_s": {"a": {"300 K": 1.8e-05, "600 K": 0.026, "900 K": 0.39}, "c": {"300 K": 8.7e-06, "600 K": 0.012, "900 K": 0.16}}, "undoped_carriers_of_each_sign_per_cm3": {"300 K": 95000000000000.0, "600 K": 1.4e+17, "900 K": 2.2e+18}, "fermi_level_above_the_conduction_band_bottom_eV": {"300 K": [-0.07, -0.01, 0.09, 0.36], "600 K": [-0.21, -0.08, 0.06, 0.35], "900 K": [-0.28, -0.18, 0.01, 0.33]}, "conductivity_mass_in_electron_masses": {"300 K": [0.27, 0.27, 0.28, 0.34], "600 K": [0.28, 0.28, 0.29, 0.34], "900 K": [0.3, 0.3, 0.3, 0.35]}, "seebeck_mass_in_electron_masses": {"300 K": [0.82, 0.82, 0.87, 1.1], "600 K": [0.88, 0.88, 0.91, 1.2], "900 K": [0.95, 0.95, 0.97, 1.2]}, "highest_power_factor_over_relaxation_time_1e10_W_per_m_K2_s": {"300 K": 12, "600 K": 39, "900 K": 82}, "doping_at_that_power_factor_per_cm3": {"300 K": 9e+19, "600 K": 1e+21, "900 K": 1e+21}, "seebeck_coefficient_at_that_power_factor_microvolt_per_K": {"300 K": -119, "600 K": -69, "900 K": -101}, "with_a_coefficient_of_at_least_100_microvolt_per_K": {"highest_power_factor_over_relaxation_time_1e10_W_per_m_K2_s": {"600 K": 37}, "doping_at_that_power_factor_per_cm3": {"600 K": 4e+20}, "seebeck_coefficient_at_that_power_factor_microvolt_per_K": {"600 K": -102}}, "gap_of_these_bands_eV": 0.63}, "structure": {"cell": {"a": 3.747, "c": 18.463}, "sites": [["Cu", "3a", 0, 0, 0], ["Ge", "3a", 0, 0, 0.4928], ["P", "3a", 0, 0, 0.8798], ["S", "3a", 0, 0, 0.3731]], "relaxed_in": "r²SCAN", "starting_structure": "a calculated one, made by putting other elements into a structure from the Materials Project or the Crystallography Open Database and relaxing it with the learned potential PET-OMat"}, "ground_state": {"method": "r²SCAN", "program": "dft", "energy_above_hull_meV_per_atom": 0, "magnetic_order": "none"}, "notes_on_the_results": {"notes": ["The bands are r²SCAN's, corrected by a fit to HSE06's own levels at 64 k-points. Near the edges the fit misses a point that is left out of it by about 4 meV, on average.", "The bands have a gap of 0.63 eV, against a gap of 0.03 eV in r²SCAN with spin–orbit coupling.", "Within 0.3 eV of their bottom, the conduction bands have minima at the zone-boundary point k = (0, 0.5, 1) (3 valleys) and at Γ (one valley, 0.06 eV higher). Here k is in the reciprocal axes of the conventional cell. Valleys with a barrier of under 15 meV between them count as one.", "If the real crystal has a gap, even HSE06 may leave it too narrow or closed, since the structure was relaxed without one, which can move the bonds that set it.", "The undoped crystal's own electrons and holes change the coefficient by 10 μV/K or more up to 10¹⁸ per cm³ at 600 K and up to 10¹⁹ at 900 K, and the second set's often at heavier doping and lower temperature too. Those values hang on the gap, and on giving electrons and holes the same relaxation time.", "The highest power factor is sought among the dopings of 10¹⁷ to 10²¹ per cm³ that give the coefficient the carriers' own sign, and leave the Fermi level within 0.5 eV of the gap. At 600 and 900 K it is still rising at one of those limits. At 600 K its coefficient is under 100 μV/K in size, so the carriers' own conduction of heat would leave a poor thermoelectric."]}, "run_times": {"this_property": ["r²SCAN+SOC single point with band energies, 7 runs (4 atoms, 864 k-points): from 10 s (bands at 16 k-points) to 19 s (bands at 172 k-points) on 16 vCPUs (AMD EPYC), summing to 92 s.", "Gaussian-process model of a hybrid's correction to the bands, 3 runs: 1 to 2 s each on 4 vCPUs (Intel Xeon), summing to 5 s.", "HSE06+SOC single point with band energies, 2 runs (4 atoms, 108 k-points, light settings): 45 s (bands at 28 k-points) and 58 s (bands at 20 k-points) on 16 vCPUs (AMD EPYC).", "BoltzTraP2, band interpolation and Boltzmann transport (4 atoms, 10 bands, 450 irreducible k-points): 28 s on 4 vCPUs (Intel Xeon).", "BoltzTraP2, band interpolation and search for valleys (4 atoms, 10 bands, 450 irreducible k-points): 28 s on 4 vCPUs (Intel Xeon).", "Together these used 56 vCPU-minutes."]}}